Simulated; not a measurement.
{"formula": "Y2AlSiC", "space_group": "P2_1/m", "property": "electric field gradients and quadrupole couplings", "method": {"name": "r²SCAN", "program": "dft", "known_error": "In our tests on 74 crystals, 83 quadrupole couplings of various elements lay typically 10% from the measured ones, and within 25% four times in five, though small ones can be far off."}, "notes": ["The gradients are for atoms at rest. Vzz is the tensor's principal value of largest size. A coupling is the size of eQVzz/h, for the isotope's tabulated quadrupole moment Q (Stone, IAEA, INDC(NDS)-0833, 2021). A site's number counts its element's sites in the structure's order."], "caution": "Some of these results are doubtful; see the notes after them.", "structure": {"cell": {"a": 6.627, "b": 3.838, "c": 8.088, "beta": 107.53}, "sites": [["Y", "2e", 0.1816, 0.25, 0.3822], ["Y", "2e", 0.2013, 0.25, 0.964], ["Al", "2e", 0.5257, 0.25, 0.7457], ["Si", "2e", 0.7086, 0.25, 0.3043], ["C", "2e", 0.8306, 0.25, 0.8284]], "relaxed_in": "r²SCAN", "starting_structure": "a calculated one from the Alexandria database"}, "values": {"sites": {"Y1": {"Vzz_1e21_V_per_m2": 8.45, "asymmetry": 0.23}, "Y2": {"Vzz_1e21_V_per_m2": 1.64, "asymmetry": 0.14}, "Al": {"Vzz_1e21_V_per_m2": -3.92, "asymmetry": 0.77, "Vzz_axis": "towards a neighbouring C", "isotope": "27Al", "quadrupole_coupling_size_MHz": 13.9, "highest_NQR_line_MHz": 3.82}, "Si": {"Vzz_1e21_V_per_m2": -1.22, "asymmetry": 0.36}, "C": {"Vzz_1e21_V_per_m2": 0.59, "asymmetry": 0.06}}}, "ground_state": {"method": "r²SCAN", "program": "dft", "energy_above_hull_meV_per_atom": 63, "magnetic_order": "none"}, "notes_on_the_results": {"notes": ["By Löwdin's projections, Al's p orbital along the axis of Vzz holds 0.70 electrons, and the two across it 0.73 each on average. These counts move charge from anions to cations, so they compare only between sites with like neighbours, and to about 0.03 electron. In our tests an imbalance of under 0.2 electron followed the gradient poorly.", "At Y1, Y2, Si and C, a coarser mesh of k-points may change the gradient by up to a quarter, or by 0.04 × 10²¹ V/m² where it is small."]}, "run_times": {"this_property": ["r²SCAN single point with electric field gradients, 2 runs (10 atoms): 13 s (960 k-points) and 23 s (2,080 k-points) on 16 vCPUs (AMD EPYC).", "r²SCAN single point (10 atoms, 432 k-points): 9 s on 16 vCPUs (AMD EPYC).", "Together these used 12 vCPU-minutes."]}}